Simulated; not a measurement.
{"formula": "GaV3O9", "space_group": "C2/c", "property": "orbital make-up of the electronic states", "method": {"name": "r²SCAN, with Löwdin's projections of the states", "program": "our DFT code", "known_error": "In our tests on 61 crystals, our DFT code and VASP agreed within 0.05 eV on a centre and 1 point on a share nine times in ten, but another choice of orbitals often changes a share by 10 to 60% of itself, and typically moves a centre by 0.1 eV, or by 0.3 for an early metal's d and 0.7 for a metal's p."}, "notes": ["Our DFT code projects the states on free atoms' orbitals, made orthogonal by Löwdin's method, and our own script averages over energy, so counts and shares are approximate.", "A shell's centre is the mean energy of the middle 80% of its filled states, over all its element's atoms, and its marks are the means around their 10% and 90% points. Its count includes its share of the bonds, so a formally empty shell has one too.", "What a shell has below the lowest energy that is counted, as in the 2s bands of N, O and F, is left out, so its count can be short.", "Energies are from the valence-band top, and states are counted down to −12 eV, or −17 for Ga 4s. A shell may have gaps between its marks, so its centre is a mean and needn't be a level. Weight in a distant band can pull a mark far out, and the centre too.", "The shares of the highest filled and the lowest empty state are means over any states that are degenerate with them. Those within 0.3 eV can differ, since a flatter band nearby can outweigh that state.", "The rest of the states lies in shells that aren't named, such as most elements' outer s, or in no orbital, as between the atoms. Most metals' empty p shells aren't projected on, so their neighbours' counts and shares take in part of that weight.", "The remaining notes are on the crystal's structure and ground state.", "In our tests on thirteen oxides of pentavalent V, the gap in r²SCAN was from 13% narrower than the measured one to 30% wider, and more often wider."], "values": {"filled_shells": {"Ga 4s": {"electrons_per_atom": 0.4, "centre_eV": -5.79, "lower_mark_eV": -5.9, "upper_mark_eV": -5.2}, "Ga 4p": {"electrons_per_atom": 0.7, "centre_eV": -3.91, "lower_mark_eV": -4.3, "upper_mark_eV": -2.4}, "V 3d": {"electrons_per_atom": 2.9, "centre_eV": -3.2, "lower_mark_eV": -4.4, "upper_mark_eV": -1.6}, "O 2p": {"electrons_per_atom": 4.7, "centre_eV": -2.16, "lower_mark_eV": -4.3, "upper_mark_eV": -0.4}}, "shares_within_0.3_eV_of_the_valence_band_top_percent": {"O 2p": 97, "V 3d": 2, "the rest": 1}, "shares_within_0.3_eV_of_the_conduction_band_bottom_percent": {"V 3d": 77, "O 2p": 17, "Ga 4s": 1, "the rest": 4}, "shares_of_the_highest_filled_state_percent": {"O 2p": 97, "V 3d": 1, "the rest": 1}, "shares_of_the_lowest_empty_state_percent": {"V 3d": 79, "O 2p": 15, "Ga 4s": 1, "Ga 4p": 1, "the rest": 4}}, "structure": {"cell": {"a": 13.937, "b": 6.938, "c": 9.948, "beta": 125.86}, "sites": [["Ga", "4c", 0.25, 0.25, 0], ["V", "4e", 0, 0.4815, 0.25], ["V", "8f", 0.1228, 0.1033, 0.1814], ["O", "4a", 0, 0, 0], ["O", "8f", 0.0732, 0.3318, 0.1949], ["O", "8f", 0.1007, 0.3823, 0.9082], ["O", "8f", 0.1645, 0.0321, 0.8443], ["O", "8f", 0.2334, 0.1286, 0.1637]], "relaxed_in": "r²SCAN", "starting_structure": "a calculated one from the Alexandria database"}, "ground_state": {"method": "r²SCAN", "program": "our DFT code", "energy_above_hull_meV_per_atom": 4, "magnetic_order": "none"}, "run_times": {"this_property": ["Our DFT code, r²SCAN single point with density of states (26 atoms, 5×5×5 k-mesh, 10×10×10 k-mesh for the density of states): 63 s on 16 vCPUs (AMD EPYC)."]}}